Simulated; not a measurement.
{"formula": "Sr2TiO(PO4)2", "space_group": "Cc", "property": "point defect", "of": {"defect": "La on Sr's site", "site": ["Sr", "4a", 0, 0.3758, 0.5]}, "method": {"name": "HSE06 supercell at one k-point, with the atoms held where r²SCAN left them after a search in PBEsol, and corrected for its size", "program": "VASP 6.6.1, with our DFT code for the band gap and the permittivities, and pydefect 0.10.1 for the correction"}, "notes": ["Charges from +1 to −1 were calculated, in a supercell of 84 atoms whose images lie 9.8 Å apart. There, at one mean-value k-point, away from Γ, VASP relaxed eleven defect structures with PBEsol, and then, with r²SCAN, the best at each charge that the defect held. A relaxation stops, often at its first step in the second functional, once it is predicted to gain under 4 meV more in the first or 8 meV in the second, and that gain is counted. One that runs out of steps may have up to 50 meV left. The size correction (after Kumagai and Oba) uses a static permittivity of 12 to 22 by axis. Of two sites it is on the one that is lowest at a charge of +1, by 0.00 eV in PBEsol. Its other charges were started only there, and on another site its levels may differ.", "Only the nearest neighbours are listed, so longer bonds may be left out.", "In such a compound of Ti, HSE06's gap may be too wide as well as too narrow, and the levels' depths err with it.", "The remaining notes are on the crystal's structure and ground state.", "In a wide-gap oxide of Ti, V, Nb, Ta, Mo or W, the gap in r²SCAN is typically 0 to 15% below the measured edge of absorption, by our tests."], "caution": "Some of these results are doubtful; see the notes after them.", "values": {"host_band_gap_eV": 4.54, "stable_charges": [1, 0], "further_charges_may_be_stable": true, "transition_levels": [{"charges": "+1/0", "above_valence_band_eV": 3.64, "below_conduction_band_eV": 0.89}]}, "structure": {"cell": {"a": 7.376, "b": 15.866, "c": 6.767, "beta": 120.54}, "sites": [["Sr", "4a", -0.0018, 0.0444, -0.0021], ["Sr", "4a", 0, 0.3758, 0.5], ["Ti", "4a", 0.2342, 0.2474, 0.2357], ["P", "4a", -0.0007, 0.1626, 0.5003], ["P", "4a", -0.0006, 0.4236, 0.0001], ["O", "4a", 0.0017, 0.2075, 0.0037], ["O", "4a", 0.11, 0.1068, 0.7135], ["O", "4a", 0.1219, 0.3643, 0.214], ["O", "4a", 0.1563, 0.2224, 0.4769], ["O", "4a", 0.1628, 0.4769, 0.9858], ["O", "4a", 0.3371, 0.0233, 0.5168], ["O", "4a", 0.3433, 0.2771, 0.0221], ["O", "4a", 0.3774, 0.1349, 0.2853], ["O", "4a", 0.3889, 0.3935, 0.7876]], "relaxed_in": "r²SCAN", "starting_structure": "a calculated one from the Materials Project"}, "ground_state": {"method": "r²SCAN", "program": "our DFT code", "energy_above_hull_meV_per_atom": 0, "magnetic_order": "none"}, "notes_on_the_results": {"notes": ["VASP then ran HSE06 on two of the defect's structures and on the perfect cell, with the atoms held. Those are the states that were stable in r²SCAN or might become so, with any other spin that lay lowest in PBEsol but that neither of the two could hold, and the hybrid hasn't tested any other charge. The valence-band top is the perfect cell's highest level, moved by r²SCAN's step from its k-point to the true top, and the gap of 4.5 eV is HSE06's by our DFT code.", "As the Fermi level rises through the gap, the defect's charge goes from +1 to 0. (+1/0) lies 3.64 eV above the valence-band top and 0.89 eV below the conduction-band bottom. No negative state was found to be stable in the gap (but no starting structure put a second electron into the first one's distortion).", "Counting from the valence-band top, the study from r²SCAN's energies, in the same gap, has (+1/0) at 3.49 eV. That study's energy at a charge of 0 isn't plain r²SCAN's, whose self-interaction tends to spread a carrier. The trapped electron's energy is taken from its orbital, as calculated in the same structure without that carrier.", "At a charge of +1, it has 8 O at 2.46 to 2.67 Å, where Sr had 8 O at 2.52 to 2.73 Å. At a charge of 0, with one unpaired electron and 92% of the atoms' spin on one Ti, it has 8 O at 2.45 to 2.69 Å, where Sr had 8 O at 2.52 to 2.73 Å.", "At a charge of 0, HSE06 leaves a force of 1.2 eV/Å, net of any in the perfect cell, on an atom, so that state might gain up to some tenths of an eV by relaxing. With self-interaction taken out, the study in r²SCAN traps an electron 1.04 eV from the conduction-band bottom, at a charge of 0. Methods can differ by half an eV or more on such a carrier, even on one structure.", "Where La has a partly filled d or f shell, its levels are less sure, since its structures and spins come from semilocal functionals, and a hybrid too can misplace such a shell. At a charge of −1 the extra electrons spread widely from each of the search's usual starting structures that settled in PBEsol, whose conduction band lies too low. So four distorted starting structures were relaxed again at a k-point where that band lies 0.07 eV higher. None gave a settled structure with those electrons localised in the gap. A DX centre isn't ruled out."], "on_the_method": {"known_error": "Twenty donors' levels were 0.13 eV from measured ones on average, but the eight deeper than 0.1 eV were 0.3 off and the worst 1.2."}}, "run_times": {"this_property": ["Our DFT code, r²SCAN single point (28 atoms, 36 k-points): 34 s on 4 vCPUs (Intel Xeon).", "Our DFT code, r²SCAN single point (28 atoms, 120 k-points): 10 s on 16 vCPUs (AMD EPYC).", "Our DFT code, HSE06 single point with band energies (28 atoms, 20 k-points, bands at 1 k-point): 56 s on 16 vCPUs (AMD EPYC).", "Our DFT code, r²SCAN single point with band energies (28 atoms, 60 k-points, bands at 4 k-points): 17 s on 16 vCPUs (Intel Xeon).", "Our DFT code, r²SCAN DFPT Γ-point phonons, permittivity and Born charges with their ground state (28 atoms, 36 k-points, further k-points of its own for the field's response): 4.5 min on 16 vCPUs (Intel Xeon).", "pydefect, finite-size charge corrections, 15 runs: 1 to 3 s each on 4 vCPUs (AMD EPYC), summing to 37 s.", "Its runs, timed or not, include those on the perfect crystal, and the semilocal search for the defect's structures."]}}